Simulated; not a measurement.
{"formula": "MnPt", "space_group": "P4/mmm", "property": "relaxed structure and ground state", "method": {"name": "revPBE+D3", "program": "dft", "in_general": "The crystal is relaxed with density functional theory in a plane-wave PAW code, using revPBE+D3, with spin. That is revPBE, a GGA functional, with the D3(BJ) correction for dispersion forces. DFT starts from a learned potential's guess (PET-MAD or PET-OMat) where that lies near the starting structure, and from the starting structure too where the guess goes far. A few collinear magnetic orders are tried wherever a moment survives, and the relaxation keeps the starting symmetry unless such an order lowers it. All this is at 0 K, for perfectly ordered crystals, without zero-point energy, spin–orbit coupling or a Hubbard U."}, "values": {"volume_Å3_per_atom": 14.03, "density_g_per_cm3": 14.79, "formation_energy_eV_per_atom": -0.456, "band_gap_eV": 0.0, "magnetic_order": "antiferromagnetic", "net_spin_moment_μB_per_formula_unit": 0.0, "largest_atomic_spin_moment_μB": 3.62}, "structure": {"cell": {"a": 2.765, "c": 3.67}, "sites": [["Mn", "1a", 0, 0, 0], ["Pt", "1d", 0.5, 0.5, 0.5]], "relaxed_in": "revPBE+D3", "starting_structure": "a measured one from the Crystallography Open Database", "before_relaxation": {"space_group": "P4/mmm", "cell": {"a": 2.83, "c": 3.66}, "sites": [["Mn", "1a", 0, 0, 0], ["Pt", "1d", 0.5, 0.5, 0.5]]}}, "measured": ["Measured at an unlisted temperature: a = 2.830 Å and c = 3.660 Å (Philosophical Magazine, Serie 8 10, 291, 1964; COD 1523307). The relaxed volume is 4.3% smaller."], "notes_on_the_results": {"notes": ["Relaxed MnPt: space group P4/mmm, 2 atoms in the primitive cell, 14.03 Å³ per atom, 14.79 g/cm³", "Neighbours: Mn has 8 Pt at 2.68 Å and 4 Mn at 2.77 Å [cuboctahedron]. Pt has 8 Mn at 2.68 Å and 4 Pt at 2.77 Å [cuboctahedron].", "Formation energy: −0.456 eV per atom, from antiferromagnetic γ-Mn (space group I4/mmm, not its usual form) and fcc Pt (space group Fm-3m).", "Magnetism: antiferromagnetic, with no net moment. Spins are opposed in all of the Mn–Mn pairs at 2.77 Å and in none at 3.67 Å. The spins form alternating (110) layers, 2.0 Å apart. The moments within atomic spheres, whose radii are about 0.4 of each atom's shortest bond and so grow with it, are Mn ±3.62 μB.", "This is the lowest state found from 14 collinear starts. On one structure close to the final one, rougher runs with fewer k-points give the states these energies in meV per Mn, by the share of Mn–Mn pairs that are opposed: this order (all at 2.77 Å and none at 3.67 Å), −401; all at 2.77 Å and all at 3.67 Å, −319; none at 2.77 Å and all at 3.67 Å, −78; half at 2.77 Å and all at 3.67 Å, −68; parallel, 0. With each relaxed and with the full k-points, this state lies 349 meV per Mn below parallel spins.", "Band gap (revPBE+D3): none, so it is a metal. Its electrons could fill whole bands, but these overlap the next by at least 1.70 eV. The density of states at the Fermi level, averaged over about 0.1 eV, is 0.13 per eV per atom."]}, "run_times": {"this_calculation": ["revPBE+D3 single point, 21 runs (spin-polarised): from 4 s (2 atoms, 288 k-points) to 9 s (8 atoms, 504 k-points, light settings) on 4 vCPUs (AMD EPYC), summing to 2.1 min.", "revPBE+D3 relaxation, 5 runs (spin-polarised): from 7 s (4 atoms, 640 k-points, 4 steps) to 22 s (2 atoms, 7,220 k-points, 5 steps) on 4 vCPUs (AMD EPYC), summing to 68 s.", "revPBE+D3 relaxation (4 atoms, 3,718 k-points, spin-polarised, 5 steps): 8 s on 16 vCPUs (AMD EPYC).", "revPBE+D3 single point (2 atoms, 1,800 k-points, spin-polarised, light settings): 3 s on 4 vCPUs (AMD EPYC).", "revPBE+D3 single point with band energies (4 atoms, 3,718 k-points, bands at 322 k-points, spin-polarised): 26 s on 4 vCPUs (AMD EPYC).", "s-dftd3, D3 dispersion energies at several volumes (2 atoms): 1 s on 4 vCPUs (Intel Xeon).", "Together these used 17 vCPU-minutes."]}}